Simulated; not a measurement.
{"formula": "Ti10CrSb5", "space_group": "I422", "property": "relaxed structure and formation energy", "method": {"name": "r²SCAN", "program": "dft", "known_error": "On magnetic metals in our tests, it missed measured formation enthalpies by 0.08 eV per atom and volumes by 2% on average. Its competing phases and elements may have used any of our builds. Put on one zero, their energies agreed within 0.13 meV per atom in nine of ten, but about one magnetic run in fifty ended in another state."}, "notes": ["A learned potential took the relaxation's first steps, and DFT finished it. No distortion of lower symmetry was looked for, except any that an order of spins or orbitals brings, so the crystal may be unstable against one.", "The values with spin–orbit coupling rest on a further run, with no atom moved and the spins started along c. All the others leave it out.", "The hull is built from a list of measured and predicted phases of these elements, in the same method. Most of those were relaxed by a learned potential and then loosely by DFT, which in a few left the potential's cell as it was.", "In our tests the cohesive energies of 22 transition metals missed by 0.4 eV per atom on average, and a compound carries its elements' errors in proportion.", "The states at the Fermi level are averaged over about 0.1 eV.", "A label such as Ti1 counts that element's sites, in the structure's order.", "Our list of phases has no other structure of this formula, so none was compared.", "The relaxed crystal is itself among the listed phases, one from the Materials Project.", "r²SCAN puts the magnetic metals Cr, Fe and Co too low in energy beside many of their compounds, so one that has been made can seem unstable, most of all where that element is among its competing phases. In our tests, the formation energies of CoSb, Co₂P, Zr₂Co, HfCo₂, FeGe, FeSi and Cr₃Si lay about 0.1 to 0.2 eV per atom above measured ones, but those of Pt's alloys with Cr or Fe (CrPt₃, FePt, FePt₃ and Fe₃Pt) lay about as far below.", "r²SCAN can give a metal moments that are too large, or that the real one lacks, and can choose the wrong order."], "structure": {"cell": {"a": 10.49, "c": 5.283}, "sites": [["Ti", "4c", 0, 0.5, 0], ["Ti", "16k", 0.0758, 0.2198, 0.7633], ["Cr", "2a", 0, 0, 0], ["Sb", "2b", 0, 0, 0.5], ["Sb", "8j", 0.337, 0.837, 0.25]], "relaxed_in": "r²SCAN", "before_relaxation": {"source": "a calculated one from the Materials Project", "space_group": "I422", "cell": {"a": 10.474, "c": 5.255}, "sites": [["Ti", "4c", 0, 0.5, 0], ["Ti", "16k", 0.075, 0.2157, 0.765], ["Cr", "2a", 0, 0, 0], ["Sb", "2b", 0, 0, 0.5], ["Sb", "8j", 0.3368, 0.8368, 0.25]]}}, "values": {"formation_energy_eV_per_atom": -0.498, "energy_above_hull_meV_per_atom": 18, "cohesive_energy_eV_per_atom": 4.44, "band_gap_eV": 0.0, "states_at_fermi_level_per_eV_per_atom": 0.78, "unenhanced_sommerfeld_coefficient_mJ_per_K2_per_mol_of_atoms": 1.84, "density_g_per_cm3": 6.51, "volume_Å3_per_atom": 18.17, "magnetic_order": "antiferromagnetic", "kind_of_order_is_decided_in_this_method": true, "net_moment_μB_per_formula_unit": 0.0, "formation_energy_with_spin_orbit_eV_per_atom": -0.497, "band_gap_with_spin_orbit_eV": 0.0, "states_at_fermi_level_with_spin_orbit_per_eV_per_atom": 0.78, "dimensions_of_bonding": 3, "is_polar": false, "nearest_neighbours_Å": {"Cr–Sb": 2.64, "Ti–Ti": 2.64, "Ti–Cr": 2.74, "Ti–Sb": 2.76}, "neighbours": {"Ti1": "10 Ti (2 at 2.64, 4 at 3.29 and 4 at 3.35 Å) and 4 Sb at 2.76 Å", "Ti2": "1 Cr at 2.74 Å, 5 Sb at 2.79 to 3.12 Å and 9 Ti at 2.96 to 3.51 Å", "Cr": "2 Sb at 2.64 Å and 8 Ti at 2.74 Å", "Sb1": "2 Cr at 2.64 Å and 8 Ti at 2.81 Å", "Sb2": "10 Ti at 2.76 to 3.12 Å"}, "shortest_distances_of_other_pairs_Å": {"Sb–Sb": 3.69}, "lowest_mixture_of_other_formulas": [{"formula": "Ti2Sb", "space_group": "Cmce", "share_of_atoms": 0.938, "formation_energy_eV_per_atom": -0.551, "structure_is_from": "our own calculations"}, {"formula": "Cr", "share_of_atoms": 0.062}], "energy_above_that_mixture_meV_per_atom": 18}, "notes_on_the_results": {"notes": ["The formation energy is relative to ω-Ti (lower in r²SCAN than its usual form), antiferromagnetic bcc Cr and rhombohedral Sb."]}, "run_times": {"relaxation_and_ground_state": ["The learned potential PET-OMat, first guess at the structure, which DFT may not use (16 atoms): 7 s on 4 vCPUs (Intel Xeon).", "r²SCAN single point, 3 runs (16 atoms): from 26 s (160 k-points, light settings) to 53 s (160 k-points, spin-polarised, light settings) on 4 vCPUs (AMD EPYC), summing to 2.0 min.", "r²SCAN single point, 6 runs (spin-polarised): from 22 s (16 atoms, 192 k-points, light settings) to 74 s (32 atoms, 96 k-points, light settings) on 16 vCPUs (AMD EPYC), summing to 4.7 min.", "r²SCAN relaxation, 2 runs (spin-polarised): 41 s (16 atoms, 160 k-points, 5 steps) and 45 s (32 atoms, 72 k-points, 4 steps) on 16 vCPUs (AMD EPYC).", "r²SCAN single point with band energies (32 atoms, 160 k-points, bands at 66 k-points, spin-polarised): 2.4 min on 16 vCPUs (AMD EPYC).", "r²SCAN single point with density of states (32 atoms, 32 k-points, 256-point k-mesh for the density of states, spin-polarised): 56 s on 16 vCPUs (AMD EPYC).", "r²SCAN+SOC single point with density of states (32 atoms, 32 k-points, 256-point k-mesh for the density of states): 3.1 min on 16 vCPUs (AMD EPYC).", "Together these used 3.5 vCPU-hours."]}}